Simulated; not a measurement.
{"formula": "CaGa4O7", "space_group": "Pmn2_1", "property": "large polarons", "method": {"name": "r²SCAN, by Fröhlich's model and Feynman's solution of it, from the band masses, the Born charges and the vibrations at Γ", "program": "dft", "known_error": "In our tests on six simple semiconductors and halides, the electrons' coupling lay within 20% of the value that follows from measurements in five (listed by Devreese, arXiv:cond-mat/0004497) and was half of it in CuCl (whose measured phonon we took from memory), and holes, edges of d or f bands and compounds of Pb, Bi or Po weren't tested."}, "notes": ["Masses are in electron masses, at the polar phonons' energy from each band edge, and α is the Fröhlich coupling. The model leaves out short-range forces, which can trap a carrier whatever its α.", "Here k is in the reciprocal vectors of the cell that is given.", "The remaining notes are on the crystal's structure and ground state.", "The gap in r²SCAN is typically 20 to 30% too narrow, by our tests."], "caution": "Some of these results are doubtful; see the notes after them.", "structure": {"cell": {"a": 13.138, "b": 5.233, "c": 4.945}, "sites": [["Ca", "2a", 0, 0.057, 0], ["Ga", "4b", 0.1176, 0.6608, 0.462], ["Ga", "4b", 0.2483, 0.1752, 0.4467], ["O", "2a", 0, 0.802, 0.3426], ["O", "4b", 0.124, 0.7597, 0.8193], ["O", "4b", 0.129, 0.3279, 0.3617], ["O", "4b", 0.23, 0.8387, 0.3195]], "relaxed_in": "r²SCAN", "starting_structure": "a calculated one from the Alexandria database"}, "values": {"electron_frohlich_coupling": 2.97, "electron_polaron_binding_meV": 125, "electron_polaron_mass_m_e": 0.69, "hole_frohlich_coupling": null, "hole_polaron_binding_meV": null, "hole_polaron_mass_m_e": null, "mean_longitudinal_polar_phonon_meV": 41}, "ground_state": {"method": "r²SCAN", "program": "dft", "energy_above_hull_meV_per_atom": 109, "magnetic_order": "none"}, "notes_on_the_results": {"notes": ["ε∞ is 3.09 and ε₀ is 12.6, and 1/ε∞ − 1/ε₀, as a mean over directions, is 0.243. The longitudinal polar modes that screen most lie between 11 and 97 meV. One mean stands for them only roughly.", "Electrons, at Γ: the conductivity mass is 0.37, and α uses ⟨√m⟩² = 0.37. Summed over the polar modes, α is 2.97, and with a mean phonon of 41 meV the length √(ħ/2mω) is 15.9 Å. The polaron is bound by 125 meV, and its mass is 0.69.", "Holes, at the zone-boundary point k = (0, 0.5, 0): the conductivity mass is 4.9, and α uses ⟨√m⟩² = 7.0. Summed over the polar modes, α is 12.82, and with a mean phonon of 40 meV the length √(ħ/2mω) is 3.7 Å. The polaron is bound by 821 meV, and its mass is 5300. With the band's anisotropy, the coupling is taken to add to the polaron's mass as α = 16.06 would in a round band. By direction and band, the masses run from about 2.6 to 18 or more, so one mass stands for them only roughly. The polaron's binding and mass are unsure, since so strongly coupled a carrier may well trap itself and hop, which a large polaron's model doesn't describe. None of these numbers for the holes counts as a value, since in r²SCAN another valley at a point near k = (0.17, 0, 0), or a flat stretch of the band, lies within 0.05 eV of their edge, and the model leaves that out.", "The remaining notes are on the crystal's structure and ground state.", "The crystal lies 109 meV per atom above another structure of this formula, a measured one (COD 2002230) in space group C2/c."]}, "run_times": {"this_property": ["r²SCAN DFPT Γ-point phonons, permittivity and Born charges with their ground state (24 atoms, 32 k-points, further k-points of its own for the field's response): 2.2 min on 16 vCPUs (Intel Xeon).", "r²SCAN single point with band energies, 3 runs (24 atoms, 32 k-points): from 9 s (bands at 21 k-points) to 22 s (bands at 56 k-points) on 16 vCPUs, summing to 43 s.", "r²SCAN single point with band energies, 2 runs (24 atoms, 32 k-points): 11 s (bands at 5 k-points) and 16 s (bands at 16 k-points) on 4 vCPUs (AMD EPYC).", "Together these used 48 vCPU-minutes."]}}